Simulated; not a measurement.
{"material": "amorphous SiO₂/largely crystalline HfO₂ with an oxide layer of 50% Dy and 50% Ge", "family": "dipole layers between amorphous silica and largely crystalline hafnia", "design": {"dopant": "Ge", "codopant": "Dy", "share": 50}, "added_cations_1e14_per_cm2": {"Dy": 3.63, "Ge": 3.63}, "method": "Learned potentials made this structure. NEP89 quenched the two films, and PET-MAD relaxed them, and then, with every mass set to 25 u, melted the middle of the stack at 5000 K, held it at 3200 K for 4.5 ps, cooled it to 1400 K in 9 ps and then to 100 K, and relaxed it. r²SCAN in our DFT code at 500 eV (PAW, Γ point, dipole correction) then relaxed it for up to 12 steps, towards 0.12 eV/Å. Atoms tagged 0 stayed where the potentials put them, and those tagged 2 moved as one body. The undoped stacks' and crystalline oxides' values were calculated beforehand in our DFT code, with the same PAW files. A threshold shift is the vacuum step of a blank, which is the same stack with a layer of HfO₂, less this stack's. The learned potential is poor for open 4f shells, so it melted Y in place of Dy, and only the DFT relaxation tells the two apart. There Dy is trivalent, with its 4f electrons held in the core, so their levels are left out of the gap.", "check_against_measurements": "This method missed its check: for six elements, differences between mean shifts were 0.32 V off, where 0.25 was allowed and predicting no change gives 0.44. That supports a large change's direction, and not its size. The other quantities are unchecked. Measured with Dy alone, in other stacks: about −0.25 V from a 1 nm cap, of which an unknown share reached the interface (Van Elshocht et al., Journal of Vacuum Science and Technology B 27, 209, 2009). No measured shift was compared for Ge.", "limits": "There is no silicon channel, gate metal or fixed charge, and the layer was put at the interface by hand. The potentials have no explicit long-range electrostatics. PET-MAD's energies favour large dipoles more than r²SCAN's do, so it probably exaggerates differences between layers. The slab's free faces can set its gap. The melt's height is fixed by an assumed volume for each oxide, which the added thickness mostly repeats.", "note": "This is one small glass. Its step scatters from glass to glass by 0.6 to 1.2 V, depending on the layer, so only the mean of many is a prediction. A state's shares are as our DFT code divides it among the atoms, and another division would give other shares.", "caution": "Some of these results are doubtful; see the notes after them.", "zero_of_the_shifts": "The blank only adds HfO₂ to HfO₂, which should shift nothing, yet its vacuum step lies 0.26 ± 0.05 V from that of the stack with no layer, for an unknown cause. So the zero of these shifts is unsure by about that much, and those from the blank were mostly more negative than the measured ones. This layer's mean shift is negative from the blank and positive from the stack with no layer, so the calculation doesn't show which way it moves a threshold.", "threshold_shift_of_all_cells_V": {"mean": -0.188, "standard_error": 0.068, "cells": 127, "mean_from_the_stack_with_no_layer": 0.074}, "r2SCAN": {"vacuum_step_hafnia_less_silica_eV": -1.6, "slab_gap_eV": 4.11, "highest_filled_state_shares": {"O": 0.95, "Si": 0.02, "Hf": 0.0, "Dy": 0.03, "Ge": 0.0}, "lowest_empty_state_shares": {"O": 0.43, "Si": 0.0, "Hf": 0.37, "Dy": 0.13, "Ge": 0.06}, "threshold_shift_V": -0.06, "largest_force_left_eV_per_angstrom": 0.111, "dopants": {"Dy": {"effective_coordination_number": 5.23, "oxygen_bond_angstrom": 2.262, "share_of_its_oxygens_on_Si": 0.43, "share_of_its_oxygens_on_Hf": 0.67}, "Ge": {"effective_coordination_number": 4.15, "oxygen_bond_angstrom": 1.774, "share_of_its_oxygens_on_Si": 0.31, "share_of_its_oxygens_on_Hf": 0.56}}, "Si_O_Si_bridges": 41, "oxygens_on_one_Si": 14, "O_O_bonds": 0}, "structure_from_the_learned_potentials": {"cell_angstrom": [10.5, 10.5, 29.0], "elements": "O O O O O O Si O O O O Si O Si O O O O O O Si Si O O O Si O O Si Si O O Si O O O Si Si O O O Si O Si O Si O O O O O Si Si Si O O Si Si O Si O Si O Si O O O Si O O O Si O Hf Hf O O Hf O Hf Hf O O Hf O O Hf O O O O O Hf Hf Hf O O O O O O Hf O Hf O O O Hf O Hf O Hf Hf Hf O O Hf O O O O O O Hf O O O O O O O O Hf O O O Hf Hf O O Hf Hf O O O Dy Ge O O O Ge O Dy O O Ge Dy O O O O O Ge Dy O O", "tags": "0111001010010010101010111001010000101100101101000110011100100100110111011222112211222222211111112221222212221112211111212111122211211221212221111111111111111111111111", "positions_angstrom": [[5.513, 0.102, 5.433], [10.008, 0.745, 9.917], [1.607, 4.635, 10.844], [5.788, 7.095, 10.486], [1.048, 9.253, 6.197], [4.401, 6.578, 8.322], [4.341, 3.426, 9.531], [0.268, 1.223, 5.392], [6.621, 2.132, 12.056], [9.171, 1.807, 7.378], [7.974, 6.078, 5.264], [10.354, 1.395, 13.993], [6.774, 4.021, 6.242], [9.333, 6.546, 8.006], [4.883, 0.329, 12.364], [2.059, 8.61, 8.51], [8.681, 7.044, 11.992], [5.366, 3.629, 8.324], [9.357, 6.462, 9.596], [2.837, 3.448, 8.884], [4.956, 7.786, 9.275], [8.251, 4.642, 6.043], [4.624, 4.68, 10.533], [7.269, 5.08, 10.777], [5.785, 5.433, 12.788], [6.03, 10.327, 8.447], [4.247, 4.987, 6.279], [6.33, 0.241, 9.984], [10.263, 1.562, 8.531], [2.296, 8.626, 10.086], [8.074, 7.434, 7.451], [4.642, 2.486, 6.025], [9.298, 1.867, 5.758], [9.106, 3.44, 5.321], [0.129, 0.796, 12.519], [2.879, 0.58, 5.932], [5.628, 1.142, 11.19], [1.837, 5.986, 11.687], [4.71, 0.629, 7.907], [7.489, 8.835, 5.337], [9.217, 0.39, 14.681], [4.408, 0.924, 6.317], [1.757, 7.229, 10.668], [0.729, 0.707, 11.032], [7.22, 0.104, 7.394], [5.774, 5.62, 11.131], [5.75, 8.758, 8.21], [9.016, 5.047, 7.432], [2.831, 7.26, 6.376], [1.68, 1.998, 10.822], [1.583, 9.845, 10.855], [1.318, 0.357, 6.313], [1.547, 7.996, 7.103], [1.549, 3.332, 9.894], [3.284, 6.044, 12.423], [9.5, 4.575, 11.652], [7.268, 7.373, 6.018], [4.265, 6.544, 6.7], [9.984, 9.391, 16.569], [5.257, 3.793, 6.711], [1.049, 0.831, 7.85], [6.788, 9.709, 16.162], [5.643, 7.14, 6.057], [7.098, 10.354, 5.782], [4.575, 2.093, 10.377], [3.91, 8.683, 10.138], [0.276, 7.023, 7.386], [9.349, 9.32, 15.112], [1.715, 3.007, 17.095], [0.229, 3.08, 8.994], [8.124, 0.929, 5.12], [8.774, 5.78, 10.93], [2.18, 4.614, 20.252], [0.463, 1.832, 23.449], [0.464, 7.087, 23.447], [5.716, 2.985, 23.871], [0.924, 5.509, 15.545], [5.648, 8.514, 18.639], [9.217, 8.236, 23.872], [9.214, 9.672, 22.343], [0.47, 0.755, 19.719], [9.335, 9.862, 19.856], [2.208, 8.234, 23.874], [7.463, 7.088, 23.452], [7.463, 0.582, 21.863], [3.963, 0.582, 21.861], [2.214, 4.421, 22.351], [5.714, 8.236, 23.88], [9.214, 5.794, 23.821], [7.124, 2.217, 17.659], [5.59, 4.544, 20.214], [1.248, 5.245, 18.143], [5.555, 3.293, 18.359], [2.494, 5.911, 16.573], [7.272, 5.787, 19.645], [6.766, 3.194, 14.748], [7.467, 3.309, 22.056], [3.964, 5.834, 21.865], [0.467, 5.825, 21.868], [10.134, 8.396, 14.059], [0.465, 3.299, 22.058], [3.963, 7.084, 23.452], [5.711, 0.544, 23.817], [2.212, 9.669, 22.342], [9.151, 3.844, 16.519], [0.464, 8.549, 22.049], [2.216, 5.792, 23.822], [5.715, 4.425, 22.346], [1.392, 0.064, 17.918], [2.351, 1.199, 16.556], [5.583, 7.099, 20.092], [5.713, 9.673, 22.348], [9.217, 4.423, 22.35], [9.181, 8.458, 18.095], [5.695, 9.883, 20.127], [7.33, 9.848, 17.726], [3.972, 5.958, 19.783], [3.94, 3.509, 14.005], [2.212, 2.981, 23.879], [6.595, 0.636, 15.472], [3.964, 3.307, 22.061], [2.374, 7.193, 20.103], [2.262, 9.948, 20.241], [3.991, 0.79, 19.648], [9.346, 6.673, 17.135], [9.212, 0.542, 23.816], [3.964, 8.556, 22.063], [0.463, 0.575, 21.864], [0.363, 7.904, 18.976], [9.56, 1.996, 19.477], [7.462, 5.835, 21.868], [3.719, 4.54, 18.144], [8.054, 2.341, 15.852], [9.214, 2.984, 23.876], [5.712, 5.794, 23.82], [3.977, 9.779, 18.272], [7.464, 1.838, 23.445], [2.322, 8.62, 18.602], [7.463, 8.556, 22.061], [2.212, 0.54, 23.814], [3.963, 1.834, 23.447], [0.559, 6.085, 19.818], [7.528, 7.596, 18.812], [2.193, 2.089, 19.676], [9.219, 5.238, 20.083], [7.845, 3.757, 12.849], [4.194, 5.144, 13.634], [6.677, 4.925, 18.004], [3.629, 0.254, 15.255], [1.119, 1.382, 14.964], [9.765, 6.83, 13.349], [8.931, 5.725, 14.435], [3.743, 8.628, 15.195], [5.617, 1.982, 19.87], [9.392, 2.692, 14.031], [9.728, 5.389, 16.037], [5.125, 1.648, 14.068], [2.192, 7.907, 16.534], [3.883, 6.197, 15.056], [0.825, 6.264, 12.898], [3.958, 7.213, 18.135], [4.055, 1.879, 17.78], [2.177, 3.61, 18.67], [7.629, 0.953, 19.527], [5.526, 8.711, 16.376], [7.816, 8.805, 15.28]]}, "structure_after_r2SCAN": {"cell_angstrom": [10.5, 10.5, 29.0], "elements": "O O O O O O Si O O O O Si O Si O O O O O O Si Si O O O Si O O Si Si O O Si O O O Si Si O O O Si O Si O Si O O O O O Si Si Si O O Si Si O Si O Si O Si O O O Si O O O Si O Hf Hf O O Hf O Hf Hf O O Hf O O Hf O O O O O Hf Hf Hf O O O O O O Hf O Hf O O O Hf O Hf O Hf Hf Hf O O Hf O O O O O O Hf O O O O O O O O Hf O O O Hf Hf O O Hf Hf O O O Dy Ge O O O Ge O Dy O O Ge Dy O O O O O Ge Dy O O", "tags": "0111001010010010101010111001010000101100101101000110011100100100110111011222112211222222211111112221222212221112211111212111122211211221212221111111111111111111111111", "positions_angstrom": [[5.513, 0.102, 5.433], [10.007, 0.744, 9.911], [1.609, 4.696, 10.769], [5.81, 7.043, 10.473], [1.048, 9.253, 6.197], [4.401, 6.578, 8.322], [4.337, 3.402, 9.522], [0.268, 1.223, 5.392], [6.596, 2.062, 12.056], [9.171, 1.807, 7.378], [7.974, 6.078, 5.264], [10.297, 1.188, 13.963], [6.774, 4.021, 6.242], [9.333, 6.546, 8.006], [4.866, 0.234, 12.284], [2.059, 8.61, 8.51], [8.602, 6.824, 11.991], [5.366, 3.629, 8.324], [9.368, 6.413, 9.596], [2.837, 3.448, 8.884], [4.984, 7.768, 9.275], [8.251, 4.642, 6.043], [4.594, 4.651, 10.536], [7.254, 4.965, 10.654], [5.812, 5.322, 12.733], [6.03, 10.327, 8.447], [4.247, 4.987, 6.279], [6.366, 0.236, 9.969], [10.263, 1.562, 8.531], [2.333, 8.648, 10.079], [8.074, 7.434, 7.451], [4.642, 2.486, 6.025], [9.298, 1.867, 5.758], [9.106, 3.44, 5.321], [0.104, 0.631, 12.488], [2.879, 0.58, 5.932], [5.619, 1.102, 11.162], [1.849, 5.993, 11.677], [4.71, 0.629, 7.907], [7.489, 8.835, 5.337], [9.119, 0.2, 14.634], [4.408, 0.924, 6.317], [1.769, 7.301, 10.747], [0.732, 0.707, 11.015], [7.22, 0.104, 7.394], [5.804, 5.549, 11.078], [5.75, 8.758, 8.21], [9.016, 5.047, 7.432], [2.831, 7.26, 6.376], [1.622, 2.055, 10.877], [1.664, 9.911, 10.8], [1.318, 0.357, 6.313], [1.547, 7.996, 7.103], [1.538, 3.35, 9.886], [3.284, 6.036, 12.452], [9.475, 4.398, 11.567], [7.268, 7.373, 6.018], [4.265, 6.544, 6.7], [9.841, 9.15, 16.51], [5.257, 3.793, 6.711], [1.049, 0.831, 7.85], [6.674, 9.419, 16.082], [5.643, 7.14, 6.057], [7.098, 10.354, 5.782], [4.572, 2.061, 10.354], [3.944, 8.667, 10.14], [0.276, 7.023, 7.386], [9.232, 9.116, 15.042], [1.669, 2.604, 17.037], [0.233, 3.081, 8.974], [8.124, 0.929, 5.12], [8.762, 5.624, 10.866], [2.158, 4.206, 20.166], [0.452, 1.401, 23.359], [0.452, 6.656, 23.357], [5.705, 2.554, 23.781], [0.97, 5.188, 15.476], [5.618, 8.121, 18.539], [9.206, 7.806, 23.782], [9.203, 9.241, 22.253], [0.452, 0.37, 19.65], [9.324, 9.457, 19.766], [2.197, 7.803, 23.783], [7.452, 6.657, 23.362], [7.452, 0.152, 21.773], [3.951, 0.152, 21.77], [2.202, 3.99, 22.26], [5.702, 7.805, 23.79], [9.202, 5.363, 23.731], [7.151, 1.852, 17.621], [5.588, 4.136, 20.126], [1.278, 4.89, 18.05], [5.553, 2.892, 18.293], [2.545, 5.614, 16.518], [7.259, 5.401, 19.544], [6.73, 2.952, 14.748], [7.456, 2.878, 21.966], [3.952, 5.403, 21.775], [0.455, 5.394, 21.778], [10.048, 8.224, 13.99], [0.454, 2.869, 21.968], [3.952, 6.654, 23.362], [5.699, 0.114, 23.727], [2.201, 9.239, 22.252], [9.171, 3.526, 16.463], [0.452, 8.118, 21.959], [2.205, 5.361, 23.732], [5.704, 3.994, 22.256], [1.351, -0.347, 17.851], [2.299, 0.808, 16.51], [5.554, 6.699, 19.981], [5.702, 9.242, 22.258], [9.206, 3.992, 22.259], [9.154, 8.09, 18.015], [5.682, 9.465, 20.044], [7.225, 9.473, 17.649], [3.951, 5.554, 19.699], [3.927, 3.328, 13.783], [2.2, 2.551, 23.788], [6.494, 0.368, 15.436], [3.952, 2.877, 21.971], [2.36, 6.797, 20.032], [2.238, 9.55, 20.163], [3.976, 0.392, 19.581], [9.359, 6.349, 17.024], [9.201, 0.111, 23.726], [3.953, 8.125, 21.973], [0.452, 0.144, 21.774], [0.346, 7.508, 18.875], [9.526, 1.595, 19.448], [7.451, 5.404, 21.778], [3.724, 4.13, 18.062], [8.028, 2.051, 15.793], [9.202, 2.553, 23.786], [5.7, 5.363, 23.73], [3.95, 9.385, 18.218], [7.452, 1.408, 23.355], [2.288, 8.234, 18.533], [7.451, 8.125, 21.971], [2.201, 0.109, 23.724], [3.951, 1.404, 23.356], [0.549, 5.695, 19.723], [7.508, 7.212, 18.716], [2.184, 1.693, 19.594], [9.206, 4.856, 19.978], [7.832, 3.652, 12.862], [4.214, 4.979, 13.531], [6.653, 4.544, 17.915], [3.576, -0.035, 15.158], [1.04, 1.069, 14.952], [9.715, 6.638, 13.318], [8.946, 5.46, 14.377], [3.678, 8.329, 15.011], [5.602, 1.576, 19.805], [9.358, 2.496, 13.977], [9.774, 5.052, 15.953], [5.063, 1.452, 14.03], [2.213, 7.62, 16.417], [3.942, 5.907, 15.032], [0.8, 6.153, 12.873], [3.895, 6.794, 18.033], [4.038, 1.487, 17.71], [2.177, 3.23, 18.578], [7.601, 0.536, 19.456], [5.418, 8.404, 16.252], [7.71, 8.569, 15.152]]}, "notes_on_the_results": {"known_limit": "Where our DFT code holds a lanthanide's 4f shell in the core, it uses pslibrary's PAW files with an added f projector. That projector was set by agreement with VASP, so a repeat in VASP isn't wholly independent. "}, "run_times": ["melt and quench of 2 cells with the learned potential PET-MAD, 64 runs (166 atoms): 1,964 to 5,375 s each on 4 vCPUs (AMD EPYC, Intel Xeon).", "r²SCAN relaxation in our DFT code, 128 runs (166 atoms): 105 to 1,311 s each on 16 vCPUs (AMD EPYC, Intel Xeon).", "HSE06 single point in our DFT code, 4 runs (166 atoms): 472 to 553 s each on 16 vCPUs (AMD EPYC)."]}